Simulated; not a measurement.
{"formula": "Co5Ni", "space_group": "Amm2", "property": "plasma frequency and Fermi velocity", "method": {"name": "r²SCAN", "program": "The DFT code and BoltzTraP2 26.3.1", "known_error": "In our tests on 28 metals, its plasma frequencies missed the measured ones by 13% in the median and were mostly too high, most of all in the magnets Fe and FeSn, at 1.7 and 2.6 times the measured."}, "notes": ["BoltzTraP2 interpolated the bands from 545 irreducible k-points. The sums over the Fermi surface are at 300 K, without spin–orbit coupling. The plasma frequency is Drude's, unscreened. All electrons are taken to have one mean free path λ, which isn't calculated. Correlations that make electrons heavier are left out.", "These are the figures of the magnetic order that is given, and can change much with that order.", "The remaining notes are on the crystal's structure and ground state.", "r²SCAN puts the magnetic metals Cr, Fe and Co too low in energy beside many of their compounds, so one that has been made can seem unstable, most of all where that element is among its competing phases.", "r²SCAN can give a metal moments that are too large, or that the real one lacks, and can choose the wrong order."], "structure": {"cell": {"a": 3.997, "b": 2.463, "c": 12.93}, "sites": [["Co", "2a", 0, 0, 0], ["Co", "2a", 0, 0, 0.3326], ["Co", "2a", 0, 0, 0.6658], ["Co", "2b", 0.5, 0, 0.1098], ["Co", "2b", 0.5, 0, 0.4421], ["Ni", "2b", 0.5, 0, 0.7767]], "relaxed_in": "r²SCAN", "starting_structure": "a calculated one from the Alexandria database"}, "values": {"plasma_frequency_eV": 6.65, "rms_fermi_velocity_1e5_m_per_s": 4.9, "resistivity_times_mean_free_path_1e-16_ohm_m2": 7.52, "lowest_plasma_frequency_eV": 6.29, "highest_plasma_frequency_eV": 7.16, "resistivity_times_mean_free_path_along_best_axis_1e-16_ohm_m2": 6.57, "resistivity_times_mean_free_path_along_worst_axis_1e-16_ohm_m2": 10.0, "spin_polarisation_of_current_percent": 66}, "ground_state": {"method": "r²SCAN", "program": "dft", "energy_above_hull_meV_per_atom": 25, "magnetic_order": "ferromagnetic"}, "notes_on_the_results": {"notes": ["The plasma frequency is 7.16 eV along b, 6.48 along a and 6.29 along c, with a root mean square of 6.65.", "The resistivity times λ is 6.57 × 10⁻¹⁶ Ω m² along b, 6.81 along a and 10.0 along c, with a harmonic mean of 7.52.", "The mean plasma frequency is 6.07 eV for the majority spin and 2.74 eV for the minority spin, which add in squares. In these sums the two spins have 0.13 and 0.62 states per eV and atom, with root-mean-square velocities of 10.9 and 2.21 × 10⁵ m/s. With one relaxation time, the current's spin polarisation is 66%, in favour of the majority spin."]}, "run_times": {"this_property": ["r²SCAN single point with band energies, 3 runs (6 atoms, 1,440 k-points, spin-polarised): from 28 s (bands at 545 k-points) to 30 s (bands at 212 k-points) on 16 vCPUs (AMD EPYC), summing to 86 s.", "BoltzTraP2, band interpolation and Boltzmann transport, 2 runs (6 atoms, 16 bands): 35 s (212 irreducible k-points) and 40 s (545 irreducible k-points) on 4 vCPUs (Intel Xeon).", "Together these used 28 vCPU-minutes."]}}